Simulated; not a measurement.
{"formula": "Ba2CuTeO6", "space_group": "I4/mmm", "property": "altermagnetism and spin splitting", "method": {"name": "r²SCAN", "program": "dft", "known_error": "Its classing of a given order agreed with a second analysis for all 137 antiferromagnets in our tests, so it is as sure as the calculated order and structure."}, "notes": ["These values belong to the calculated collinear order, which may well not be the real one, and another order would have others.", "The values leave out spin–orbit coupling.", "The remaining notes are on the crystal's structure and ground state.", "A real form can lie above another if it is made at high pressure or temperature. DFT can also misrank two forms, as r²SCAN puts rutile above anatase, and hcp Co above bcc.", "r²SCAN can choose the wrong magnetic order, or give one to a crystal that really has none."], "caution": "The crystal's structure or ground state is in some doubt; see the notes after the results.", "structure": {"cell": {"a": 5.588, "c": 8.729}, "sites": [["Ba", "4d", 0, 0.5, 0.25], ["Cu", "2a", 0, 0, 0], ["Te", "2b", 0, 0, 0.5], ["O", "4e", 0, 0, 0.2813], ["O", "8h", 0.2524, 0.2524, 0]], "relaxed_in": "r²SCAN", "starting_structure": "a measured one from the Crystallography Open Database"}, "values": {"is_altermagnet": false, "largest_spin_moment_within_a_sphere_μB": 0.66}, "ground_state": {"method": "r²SCAN", "program": "dft", "energy_above_hull_meV_per_atom": 7, "magnetic_order": "antiferromagnetic"}, "notes_on_the_results": {"notes": ["In the calculated order, spins are opposed in all of the Cu–Cu pairs at 5.59 Å and in half at 5.89 Å. The real crystal's pattern can be another.", "It isn't an altermagnet, since a translation takes one spin's atoms to the other's, which makes the two spins' bands the same at every k-point. None of the orders that were searched is one.", "The remaining notes are on the crystal's structure and ground state.", "The crystal's relaxation began in space group I4/m with 10 atoms in the primitive cell, and ended within 0.03 Å of the higher symmetry of space group I4/mmm.", "The crystal lies 7 meV per atom above another structure of this formula, one from the Materials Project in space group P-1.", "Without a U, the gap in r²SCAN of a compound with moments on an open d shell can be several times too narrow."]}}